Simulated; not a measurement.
{"formula": "CuZnRhO4", "space_group": "Imma", "property": "magnetocrystalline anisotropy and orbital moments", "method": {"name": "r²SCAN with spin–orbit coupling, by second variation with a local stand-in for r²SCAN's exchange–correlation kernel in the spins' response", "program": "dft", "known_error": "On 20 ferromagnetic metals in our tests, given their measured structures and orders, it had the measured easy direction for 15 and the anisotropy constant within a factor of two for 10, but another order can reverse its sign."}, "notes": ["These values belong to the calculated collinear order, which may well not be the real one, and another order would have others.", "The finest k-mesh has 1,960 points, with 92 empty bands and a smearing of 0.1 eV.", "An element's sites are numbered as they come in the structure.", "The remaining notes are on the crystal's structure and ground state.", "r²SCAN+U can choose the wrong magnetic order, or give one to a crystal that really has none."], "caution": "Some of these results are doubtful; see the notes after them.", "structure": {"cell": {"a": 5.701, "b": 5.99, "c": 8.908}, "sites": [["Cu", "4c", 0.25, 0.25, 0.25], ["Zn", "4e", 0, 0.25, 0.6558], ["Rh", "4a", 0, 0, 0], ["O", "8h", 0, 0.0295, 0.2255], ["O", "8i", 0.2271, 0.25, 0.9795]], "relaxed_in": "r²SCAN+U (U = 3 eV on Cu)", "starting_structure": "a calculated one from the Alexandria database"}, "values": {"anisotropy_constant_MJ_per_m3": null}, "ground_state": {"method": "r²SCAN+U", "program": "dft", "energy_above_hull_meV_per_atom": 40, "magnetic_order": "ferrimagnetic"}, "notes_on_the_results": {"notes": ["None of the figures below is given as a value, since it is an oxide or a halide that comes out as a metal, which is often false and then spoils the anisotropy.", "Spin–orbit coupling is added to the collinear state by second variation. In r²SCAN the spin moments within atomic spheres are Cu 0.52, Rh −0.37, O1 0.09, O2 −0.12 μB. This calculation leaves out the U, so its moments and gap differ from the ground state's. The magnetic atoms are taken to be those of Cu and Rh.", "The easiest direction comes out as c. Spins along a cost 0.60 meV per magnetic atom more, and along b, the hardest, 0.82. The barrier between the first two is K = 2.52 MJ/m³, to within about 0.15 from the k-points and their smearing.", "Orbital moments within atomic spheres, in second variation, with the spins along c and then along a, and positive where parallel to the atom's spin: Cu 0.065 and 0.018; Rh 0.070 and 0.044; O1 −0.005 and −0.001; O2 0.002 and 0.008 μB.", "In the calculated order, spins are parallel out to 2.99 Å, and opposed in all of the Cu–Rh pairs at 3.04 Å. The real crystal's pattern can be another.", "The remaining notes are on the crystal's structure and ground state.", "The crystal comes out as a metal with its U, which suits insulators: a U favours moments, and an order of charges or orbitals that would open a gap can be missed.", "The ground state leaves out spin–orbit coupling, which is strong on Rh, and can change or remove the moments, and with them the order and any gap."]}, "run_times": {"this_property": ["r²SCAN single point with force-theorem magnetic anisotropy, 2 runs (14 atoms, 245 k-points, spin-polarised): 41 s and 1.8 min (1,960-point k-mesh for the non-self-consistent bands) on 16 vCPUs (AMD EPYC).", "pymatgen, Ewald sums of magnetic dipoles: 2 s on 4 vCPUs (AMD EPYC).", "Together these used 40 vCPU-minutes."]}}